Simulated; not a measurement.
{"series": "K in the voids of amorphous Ta–Si–N with about 2.5 to 3 Ta to each Si", "what_changes": "the share of N", "about": "These values are gathered from the members' own records, and the series may have further members that aren't given here. A pair of members is compared in the methods that have both. The methods disagree on it if two put it in opposite orders, each by more than any stated margin, and it's otherwise too close to tell if one is within that margin. Signs are counted likewise. A percentage is null where the mean size is within the margin. Agreement between methods doesn't show that they're right.", "quantities": [{"quantity": "the mean solution energy of an extra atom that was put into a void, against its element, in eV", "methods_and_checks": ["Plane-wave PAW DFT, on paths that a learned potential proposed, in cells of 100 to 120 atoms that learned potentials quenched. The other methods are single points on them, and PBEsol's and RPBE's are scaled to their own volumes. This missed its check. It rests on three loose measurements of Cu's activation energy, with a mark of 25% on average. The last probably includes the energy of solution, and our mean top over the element is 58% under it. We found no value that we could use for amorphous Ta–N, Ta–Si–N, Ti–Si–N, W–N or a carbide. In 32 scored cases in metallic glasses the same barrier was on average 53% off, and too low in all. So these single hops' barriers and rates shouldn't be taken for those of long-range diffusion. No solution energy was checked. Sites differ, so in nitrides and carbides a case's mean solution energy has a standard error of about 0.24 eV (34% of its typical size), and its mean barrier one of 0.23 eV (18%). In other hosts those are 0.16 eV (26%) and 0.18 eV (16%)."], "members": [{"member": "amorphous Ta₇₅Si₂₅", "note": "In 4 of 6 places it took a host atom's site.", "r²SCAN": 6.31, "PBEsol": 6.1, "RPBE": 6.38}, {"member": "amorphous Ta₅₀Si₂₀N₃₀"}, {"member": "amorphous Ta₃₆Si₁₄N₅₀", "note": "Its record has doubts on 3 of 6 places.", "r²SCAN": 1.31, "PBEsol": 0.98, "RPBE": 1.72}]}, {"quantity": "the mean barrier of the lowest single hop that was found from where it came to rest, in eV", "methods_and_checks": ["Plane-wave PAW DFT, on paths that a learned potential proposed, in cells of 100 to 120 atoms that learned potentials quenched. The other methods are single points on them, and PBEsol's and RPBE's are scaled to their own volumes. This missed its check. It rests on three loose measurements of Cu's activation energy, with a mark of 25% on average. The last probably includes the energy of solution, and our mean top over the element is 58% under it. We found no value that we could use for amorphous Ta–N, Ta–Si–N, Ti–Si–N, W–N or a carbide. In 32 scored cases in metallic glasses the same barrier was on average 53% off, and too low in all. So these single hops' barriers and rates shouldn't be taken for those of long-range diffusion. No solution energy was checked. Sites differ, so in nitrides and carbides a case's mean solution energy has a standard error of about 0.24 eV (34% of its typical size), and its mean barrier one of 0.23 eV (18%). In other hosts those are 0.16 eV (26%) and 0.18 eV (16%)."], "members": [{"member": "amorphous Ta₇₅Si₂₅", "note": "In 4 of 6 places it took a host atom's site.", "r²SCAN": 1.68, "PBEsol": 1.57, "RPBE": 1.64}, {"member": "amorphous Ta₅₀Si₂₀N₃₀", "note": "In 3 of 6 places it took a host atom's site. Its record has doubts on 1 of 6 places.", "r²SCAN": 2.12, "PBEsol": 1.94, "RPBE": 1.93}, {"member": "amorphous Ta₃₆Si₁₄N₅₀", "note": "Its record has doubts on 3 of 6 places.", "r²SCAN": 2.34, "PBEsol": 2.27, "RPBE": 2.09}], "agreement": {"margin": 0.05, "all methods": {"on_each_member's_sign": {"agree": 3, "disagree": 0}, "on_each_pair's_order": {"agree": 3, "disagree": 0}}, "PBEsol against r²SCAN": {"on_each_member's_sign": {"agree": 3, "disagree": 0}, "on_each_pair's_order": {"agree": 3, "disagree": 0}, "mean_difference": -0.12, "mean_absolute_difference_as_percent_of_the_mean_size": 5.9, "mean_absolute_difference_in_changes_between_members_as_percent_of_their_mean_size": 16.7}, "RPBE against r²SCAN": {"on_each_member's_sign": {"agree": 3, "disagree": 0}, "on_each_pair's_order": {"agree": 3, "disagree": 0}, "mean_difference": -0.16, "mean_absolute_difference_as_percent_of_the_mean_size": 7.8, "mean_absolute_difference_in_changes_between_members_as_percent_of_their_mean_size": 31.8}}}, {"quantity": "the mean energy at that hop's top, against the guest's element, in eV", "methods_and_checks": ["Plane-wave PAW DFT, on paths that a learned potential proposed, in cells of 100 to 120 atoms that learned potentials quenched. The other methods are single points on them, and PBEsol's and RPBE's are scaled to their own volumes. This missed its check. It rests on three loose measurements of Cu's activation energy, with a mark of 25% on average. The last probably includes the energy of solution, and our mean top over the element is 58% under it. We found no value that we could use for amorphous Ta–N, Ta–Si–N, Ti–Si–N, W–N or a carbide. In 32 scored cases in metallic glasses the same barrier was on average 53% off, and too low in all. So these single hops' barriers and rates shouldn't be taken for those of long-range diffusion. No solution energy was checked. Sites differ, so in nitrides and carbides a case's mean solution energy has a standard error of about 0.24 eV (34% of its typical size), and its mean barrier one of 0.23 eV (18%). In other hosts those are 0.16 eV (26%) and 0.18 eV (16%)."], "members": [{"member": "amorphous Ta₇₅Si₂₅", "note": "In 4 of 6 places it took a host atom's site.", "r²SCAN": 7.99, "PBEsol": 7.67, "RPBE": 8.02}, {"member": "amorphous Ta₅₀Si₂₀N₃₀"}, {"member": "amorphous Ta₃₆Si₁₄N₅₀", "note": "Its record has doubts on 3 of 6 places.", "r²SCAN": 3.65, "PBEsol": 3.25, "RPBE": 3.81}]}]}